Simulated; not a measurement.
{"material": "amorphous SiO₂/largely crystalline HfO₂ with an oxide layer of Al, at 10.9×10¹⁴ cations/cm²", "family": "thinner and thicker dipole layers between amorphous silica and largely crystalline hafnia", "design": {"dopant": "Al", "codopant": null, "share": 50, "cations": 12}, "added_cations_1e14_per_cm2": {"Al": 10.88}, "method": "Learned potentials made this structure. NEP89 quenched the two films, and PET-MAD relaxed them, and then, with every mass set to 25 u, melted the middle of the stack at 5000 K, held it at 3200 K for 4.5 ps, cooled it to 1400 K in 9 ps and then to 100 K, and relaxed it. r²SCAN at 500 eV (PAW, Γ point, dipole correction) then relaxed it for up to 12 steps, towards 0.12 eV/Å. Atoms tagged 0 stayed where the potentials put them, and those tagged 2 moved as one body. The undoped stacks' and crystalline oxides' values were calculated beforehand in the DFT code, with the same PAW files. A threshold shift is the vacuum step of a blank, which is the same stack with a layer of HfO₂, less this stack's. The blank's layer has as many cations as this one. What HSE06 adds to the blank is taken from a blank with eight. No cell was tested for whether bonds still join the silica to the hafnia.", "check_against_measurements": "At this dose the method failed its check. With La, Al and Y, mean shifts from the blank were 0.37 V off, where predicting no shift gives 0.29, though the three came out in the measured order. From the stack with no layer, which wasn't the check's zero, they were 0.20 V off. The measured values were interpolated or scaled from other doses, and the other elements and quantities are unchecked at this one. Measured with Al alone, in other stacks: +40 mV for each 10¹⁴/cm² (Suarez-Segovia et al., IEEE Electron Device Letters), and +0.12 V for 0.56 nm of its oxide (Zheng et al., IEEE Transactions on Electron Devices, 2022).", "limits": "There is no silicon channel, gate metal or fixed charge, and the layer was put at the interface by hand. The potentials have no explicit long-range electrostatics. PET-MAD's energies favour large dipoles more than r²SCAN's do, so it probably exaggerates differences between layers. The slab's free faces can set its gap. The melt's height is fixed by an assumed volume for each oxide, which the added thickness mostly repeats.", "note": "This is one small glass. Its step scatters from glass to glass by 0.6 to 1.2 V, depending on the layer, so only the mean of many is a prediction. A state's shares are as the DFT code divides it among the atoms, and another division would give other shares.", "zero_of_the_shifts": "The blank only adds HfO₂ to HfO₂, which should shift nothing, yet its vacuum step lies 0.41 ± 0.05 V from that of the stack with no layer, for an unknown cause. So the zero of these shifts is unsure by about that much, and those from the blank were mostly more negative than the measured ones.", "threshold_shift_of_all_cells_V": {"mean": 0.295, "standard_error": 0.088, "cells": 125, "mean_from_the_stack_with_no_layer": 0.718}, "r2SCAN": {"vacuum_step_hafnia_less_silica_eV": -1.127, "slab_gap_eV": 4.315, "highest_filled_state_shares": {"O": 0.94, "Si": 0.0, "Hf": 0.04, "Al": 0.01}, "lowest_empty_state_shares": {"O": 0.4, "Si": 0.0, "Hf": 0.6, "Al": 0.0}, "threshold_shift_V": -1.002, "largest_force_left_eV_per_angstrom": 0.109, "dopants": {"Al": {"effective_coordination_number": 3.95, "oxygen_bond_angstrom": 1.785, "share_of_its_oxygens_on_Si": 0.41, "share_of_its_oxygens_on_Hf": 0.5}}, "Si_O_Si_bridges": 42, "oxygens_on_one_Si": 12, "O_O_bonds": 0}, "structure_from_the_learned_potentials": {"cell_angstrom": [10.5, 10.5, 29.0], "elements": "O Si O O O O O O O O O O O Si Si Si O O Si Si O O O O Si Si O Si Si O Si O Si O O O O Si O Si Si O O O Si O O O O O Si O O O O O O O Si O Si O Si O O Si Si Si Si O O O O Hf O O O Hf O O O Hf O O Hf O O Hf Hf O O Hf O O O O Hf O O O O Hf Hf O Hf O Hf Hf O Hf O O O Hf O O Hf O O Hf O O O Hf Hf O Hf O O O O Hf Hf O O Hf O O O O O Hf O O Al Al Al O O O O O Al O Al O O O Al O O O Al Al O Al O O Al O Al O O Al", "tags": "100110001110111100110010000011100110110001111101011010011110000111001100121121222111221122211111122121222221211212221121221121112212211221112221111111111111111111111111111111", "positions_angstrom": [[6.593, 9.817, 9.762], [8.002, 7.991, 5.91], [7.133, 3.147, 7.28], [7.846, 6.587, 9.355], [0.569, 4.323, 9.438], [8.863, 3.274, 5.373], [6.727, 7.056, 5.523], [1.797, 2.548, 8.36], [7.705, 8.658, 11.951], [4.279, 5.403, 12.684], [1.139, 6.557, 10.298], [3.029, 1.208, 6.446], [8.688, 0.437, 11.116], [6.378, 1.626, 14.192], [8.247, 4.854, 12.554], [0.395, 6.391, 11.713], [7.755, 9.486, 5.248], [6.931, 1.698, 5.024], [4.485, 4.716, 11.161], [3.985, 8.96, 12.267], [6.109, 5.636, 7.656], [7.339, 0.576, 7.384], [7.669, 3.741, 11.562], [2.779, 5.827, 8.261], [5.842, 5.8, 6.069], [6.678, 1.872, 8.151], [9.803, 2.257, 7.828], [6.895, 0.259, 5.825], [5.087, 9.234, 9.35], [9.019, 7.385, 14.466], [1.161, 9.018, 12.648], [10.271, 7.116, 8.041], [10.006, 3.238, 6.51], [10.133, 1.83, 12.854], [5.07, 3.228, 11.308], [5.298, 10.439, 5.828], [5.582, 5.53, 10.302], [6.561, 2.573, 11.275], [10.113, 4.796, 6.956], [2.876, 5.554, 6.662], [8.895, 7.682, 8.699], [6.9, 2.093, 9.748], [10.473, 2.355, 15.667], [1.221, 9.24, 14.216], [7.955, 9.57, 10.662], [0.165, 1.864, 10.317], [8.03, 8.326, 7.494], [3.012, 4.665, 10.524], [1.516, 6.285, 6.076], [5.036, 7.932, 12.895], [10.164, 0.955, 11.542], [4.183, 9.732, 7.993], [6.575, 1.545, 12.54], [0.881, 2.665, 5.861], [4.234, 6.1, 5.938], [9.136, 8.834, 9.772], [2.496, 8.224, 12.16], [4.254, 9.416, 10.716], [1.883, 5.313, 9.55], [3.01, 3.944, 6.468], [10.464, 6.344, 6.617], [6.355, 4.455, 5.253], [4.367, 0.51, 7.031], [10.473, 7.889, 12.271], [0.753, 10.273, 11.744], [6.246, 6.366, 9.082], [2.219, 2.569, 6.78], [7.271, 3.165, 5.668], [0.366, 2.742, 9.037], [5.36, 7.696, 8.984], [9.401, 7.14, 5.611], [5.075, 1.674, 7.934], [5.912, 7.242, 17.999], [9.157, 10.115, 23.548], [8.187, 5.804, 16.641], [9.741, 1.813, 18.265], [5.657, 8.652, 22.155], [9.099, 6.14, 19.85], [2.157, 0.874, 21.968], [2.158, 3.4, 22.157], [7.408, 0.908, 23.924], [7.299, 8.734, 18.623], [0.021, 9.988, 19.744], [1.979, 9.341, 18.438], [7.406, 7.533, 22.445], [3.906, 6.159, 23.916], [3.96, 7.38, 20.11], [3.664, 3.249, 18.703], [2.158, 10.117, 23.55], [3.908, 8.967, 23.976], [9.155, 0.869, 21.965], [5.555, 0.693, 19.804], [7.417, 2.192, 20.187], [7.966, 3.119, 17.252], [2.228, 1.694, 18.09], [7.286, 7.383, 20.28], [9.183, 1.013, 19.935], [3.908, 0.909, 23.92], [2.158, 8.65, 22.158], [5.594, 9.811, 18.175], [5.658, 6.126, 21.963], [2.331, 6.076, 19.747], [3.907, 2.284, 22.449], [9.157, 3.395, 22.16], [5.657, 4.868, 23.545], [7.404, 3.719, 23.975], [3.906, 7.535, 22.447], [2.164, 5.259, 16.537], [7.406, 8.967, 23.972], [0.012, 9.067, 17.916], [3.724, 1.984, 20.327], [0.408, 3.716, 23.975], [7.365, 4.827, 19.898], [5.658, 10.118, 23.548], [9.159, 8.646, 22.157], [0.404, 6.157, 23.925], [1.974, 0.552, 19.812], [5.819, 4.726, 18.008], [9.161, 6.118, 21.964], [3.866, 8.661, 18.269], [2.152, 6.123, 21.966], [3.908, 3.718, 23.974], [1.955, 4.532, 18.514], [8.942, 1.231, 16.638], [0.407, 7.53, 22.45], [2.858, 6.796, 17.81], [5.699, 5.966, 19.749], [0.482, 1.928, 20.446], [0.408, 8.966, 23.976], [7.407, 6.16, 23.916], [0.52, 7.71, 16.445], [2.157, 4.867, 23.548], [7.406, 2.282, 22.45], [9.079, 7.646, 18.43], [4.014, 4.784, 20.018], [0.408, 2.281, 22.449], [5.657, 3.401, 22.154], [5.506, 2.24, 18.506], [3.834, 10.047, 19.875], [0.32, 0.068, 16.577], [5.66, 0.875, 21.968], [9.157, 4.866, 23.548], [0.405, 0.906, 23.92], [0.516, 6.93, 20.237], [4.007, 10.441, 14.963], [3.806, 2.998, 15.184], [9.499, 2.642, 14.177], [7.192, 6.066, 12.892], [8.508, 9.92, 17.443], [2.514, 6.661, 14.959], [5.574, 6.124, 15.259], [7.972, 1.764, 14.769], [9.64, 6.622, 15.838], [9.309, 5.892, 11.78], [2.68, 5.526, 13.592], [2.973, 1.405, 15.425], [5.721, 0.382, 14.98], [7.418, 10.166, 19.984], [9.225, 4.395, 17.198], [5.396, 2.888, 14.498], [3.395, 9.16, 16.112], [8.94, 4.24, 13.846], [8.583, 7.482, 12.829], [1.463, 1.412, 16.444], [0.114, 5.111, 16.233], [1.95, 8.272, 15.455], [3.744, 10.189, 13.263], [3.612, 3.787, 16.753], [6.372, 5.892, 16.752], [1.24, 5.502, 12.686], [6.947, 3.385, 18.763], [2.598, 4.143, 14.623], [9.756, 4.71, 18.8], [5.584, 6.451, 13.58]]}, "structure_after_r2SCAN": {"cell_angstrom": [10.5, 10.5, 29.0], "elements": "O Si O O O O O O O O O O O Si Si Si O O Si Si O O O O Si Si O Si Si O Si O Si O O O O Si O Si Si O O O Si O O O O O Si O O O O O O O Si O Si O Si O O Si Si Si Si O O O O Hf O O O Hf O O O Hf O O Hf O O Hf Hf O O Hf O O O O Hf O O O O Hf Hf O Hf O Hf Hf O Hf O O O Hf O O Hf O O Hf O O O Hf Hf O Hf O O O O Hf Hf O O Hf O O O O O Hf O O Al Al Al O O O O O Al O Al O O O Al O O O Al Al O Al O O Al O Al O O Al", "tags": "100110001110111100110010000011100110110001111101011010011110000111001100121121222111221122211111122121222221211212221121221121112212211221112221111111111111111111111111111111", "positions_angstrom": [[6.584, 9.832, 9.743], [8.002, 7.991, 5.91], [7.133, 3.147, 7.28], [7.844, 6.59, 9.354], [0.558, 4.328, 9.432], [8.863, 3.274, 5.373], [6.727, 7.056, 5.523], [1.797, 2.548, 8.36], [7.692, 8.68, 11.929], [4.258, 5.416, 12.637], [1.128, 6.574, 10.272], [3.029, 1.208, 6.446], [8.674, 0.456, 11.079], [6.36, 1.645, 14.145], [8.211, 4.886, 12.507], [0.365, 6.402, 11.677], [7.755, 9.486, 5.248], [6.931, 1.698, 5.024], [4.467, 4.712, 11.13], [3.957, 8.989, 12.224], [6.109, 5.636, 7.656], [7.339, 0.576, 7.384], [7.626, 3.768, 11.529], [2.779, 5.827, 8.261], [5.842, 5.8, 6.069], [6.678, 1.872, 8.151], [9.803, 2.257, 7.828], [6.895, 0.259, 5.825], [5.084, 9.238, 9.337], [8.962, 7.45, 14.448], [1.138, 9.025, 12.618], [10.271, 7.116, 8.041], [10.006, 3.238, 6.51], [10.109, 1.869, 12.797], [5.036, 3.217, 11.274], [5.298, 10.439, 5.828], [5.572, 5.518, 10.279], [6.535, 2.583, 11.252], [10.113, 4.796, 6.956], [2.876, 5.554, 6.662], [8.895, 7.682, 8.699], [6.9, 2.098, 9.738], [10.473, 2.386, 15.572], [1.199, 9.258, 14.181], [7.945, 9.583, 10.639], [0.181, 1.855, 10.292], [8.03, 8.326, 7.494], [2.992, 4.655, 10.504], [1.516, 6.285, 6.076], [5.014, 7.959, 12.832], [10.149, 0.965, 11.51], [4.183, 9.732, 7.993], [6.556, 1.541, 12.497], [0.881, 2.665, 5.861], [4.234, 6.1, 5.938], [9.132, 8.84, 9.764], [2.475, 8.246, 12.119], [4.228, 9.444, 10.68], [1.87, 5.32, 9.541], [3.01, 3.944, 6.468], [10.464, 6.344, 6.617], [6.355, 4.455, 5.253], [4.367, 0.51, 7.031], [10.454, 7.891, 12.256], [0.723, 10.278, 11.719], [6.247, 6.368, 9.079], [2.219, 2.569, 6.78], [7.271, 3.165, 5.668], [0.364, 2.748, 9.027], [5.364, 7.699, 8.986], [9.401, 7.14, 5.611], [5.075, 1.674, 7.934], [5.856, 7.304, 17.9], [9.092, 10.188, 23.43], [8.124, 5.843, 16.589], [9.712, 1.928, 18.16], [5.592, 8.724, 22.037], [9.035, 6.211, 19.735], [2.092, 0.947, 21.85], [2.093, 3.472, 22.038], [7.342, 0.981, 23.806], [7.241, 8.814, 18.538], [-0.035, 10.069, 19.638], [1.932, 9.379, 18.36], [7.341, 7.606, 22.327], [3.84, 6.232, 23.798], [3.894, 7.447, 20.005], [3.596, 3.312, 18.618], [2.092, 10.189, 23.432], [3.843, 9.04, 23.858], [9.09, 0.942, 21.847], [5.496, 0.757, 19.697], [7.355, 2.262, 20.06], [7.904, 3.172, 17.151], [2.176, 1.744, 17.992], [7.217, 7.454, 20.17], [9.129, 1.094, 19.812], [3.842, 0.982, 23.802], [2.092, 8.722, 22.039], [5.539, 9.878, 18.084], [5.593, 6.198, 21.845], [2.261, 6.138, 19.633], [3.842, 2.357, 22.331], [9.092, 3.467, 22.042], [5.592, 4.941, 23.427], [7.339, 3.792, 23.857], [3.84, 7.608, 22.328], [2.106, 5.277, 16.45], [7.341, 9.04, 23.853], [-0.027, 9.109, 17.844], [3.663, 2.048, 20.221], [0.343, 3.789, 23.857], [7.305, 4.894, 19.779], [5.593, 10.19, 23.43], [9.094, 8.719, 22.039], [0.339, 6.23, 23.807], [1.911, 0.607, 19.712], [5.744, 4.785, 17.92], [9.095, 6.191, 21.846], [3.818, 8.716, 18.195], [2.086, 6.196, 21.848], [3.843, 3.791, 23.856], [1.885, 4.585, 18.412], [8.935, 1.285, 16.552], [0.342, 7.602, 22.332], [2.812, 6.837, 17.703], [5.633, 6.03, 19.65], [0.424, 2.0, 20.333], [0.343, 9.038, 23.858], [7.341, 6.233, 23.798], [0.497, 7.737, 16.385], [2.092, 4.94, 23.43], [7.341, 2.354, 22.332], [9.008, 7.705, 18.298], [3.943, 4.856, 19.918], [0.342, 2.354, 22.331], [5.592, 3.474, 22.036], [5.438, 2.306, 18.403], [3.78, 10.114, 19.78], [0.292, 0.109, 16.514], [5.595, 0.948, 21.85], [9.092, 4.939, 23.43], [0.34, 0.979, 23.802], [0.453, 7.025, 20.11], [3.989, 10.467, 14.906], [3.777, 3.02, 15.111], [9.479, 2.686, 14.112], [7.163, 6.097, 12.847], [8.476, 10.031, 17.418], [2.478, 6.677, 14.874], [5.524, 6.154, 15.184], [7.95, 1.805, 14.698], [9.58, 6.679, 15.817], [9.278, 5.914, 11.734], [2.65, 5.528, 13.527], [2.96, 1.423, 15.362], [5.707, 0.391, 14.918], [7.352, 10.23, 19.907], [9.172, 4.432, 17.132], [5.373, 2.904, 14.437], [3.372, 9.184, 16.036], [8.906, 4.278, 13.796], [8.56, 7.504, 12.807], [1.434, 1.448, 16.351], [0.045, 5.151, 16.151], [1.934, 8.278, 15.407], [3.721, 10.227, 13.205], [3.572, 3.826, 16.664], [6.314, 5.951, 16.68], [1.202, 5.494, 12.637], [6.875, 3.448, 18.645], [2.554, 4.139, 14.537], [9.722, 4.783, 18.72], [5.548, 6.48, 13.513]]}, "run_times": ["melt and quench of 2 cells with the learned potential PET-MAD, 64 runs (174 atoms): 3,056 to 6,190 s each on 4 vCPUs (AMD EPYC).", "r²SCAN relaxation, 128 runs (174 atoms): 103 to 1,002 s each on 16 vCPUs (AMD EPYC, Intel Xeon).", "HSE06 single point, 4 runs (174 atoms): 357 to 930 s each on 16 vCPUs (AMD EPYC, Intel Xeon)."]}